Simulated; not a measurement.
{"formula": "InTe", "space_group": "R3m", "property": "Seebeck coefficient against doping and temperature", "of": {"carriers": "electrons"}, "method": {"name": "Boltzmann equation at a constant relaxation time, on r²SCAN's bands with spin–orbit coupling and without rVV10", "program": "The DFT code and BoltzTraP2 26.3.1", "known_error": "In our tests on 18 doped crystals with gaps under 1 eV in r²SCAN, it missed 76 measured coefficients by 24 μV/K in the median, and nine in ten by under 100. Our checks add no k-points between the lines that a note describes, so a value can occasionally be off by several times what they show, above all where many bands cross near an edge, as in a supercell."}, "notes": ["Each mass is that of one parabolic band with as many electrons and the same conductivity or Seebeck coefficient. Those are of the electrons alone, and count the undoped crystal's own among them.", "The values without an axis are for grains of all orientations side by side.", "While one sign of carrier conducts, the coefficient depends on how the relaxation time changes with energy, and not on its length. The second set of values has scattering in proportion to the density of states, which in doped crystals missed measurements by more, nearly always falling short, and sometimes had the wrong sign.", "The highest power factor is sought among the dopings of 10¹⁷ to 10²¹ per cm³ that give the coefficient the carriers' own sign, and leave the Fermi level within 0.5 eV of the gap.", "Doping only moves the Fermi level in the static crystal's bands, which is crude at 10²¹ per cm³. Phonon drag and polarons are left out, and whether the crystal can be so doped or so heated isn't calculated.", "The remaining notes are on the crystal's structure and ground state.", "Without spin–orbit coupling, a narrow gap in r²SCAN+rVV10 of a compound of Sb, Te, Hg or Tl can be too wide as well as too narrow."], "caution": "Some of these results are doubtful; see the notes after them.", "structure": {"cell": {"a": 4.312, "c": 26.659}, "sites": [["In", "3a", 0, 0, 0], ["In", "3a", 0, 0, 0.1042], ["Te", "3a", 0, 0, 0.2816], ["Te", "3a", 0, 0, 0.4894]], "relaxed_in": "r²SCAN+rVV10", "starting_structure": "a calculated one from the Open Quantum Materials Database"}, "values": {"net_doping_per_cm3": [1e+18, 1e+19, 1e+20, 1e+21], "seebeck_coefficient_microvolt_per_K": {"300 K": [-447, -254, -94, -31], "600 K": [-537, -344, -163, -58], "900 K": [-292, -396, -217, -86]}, "seebeck_coefficient_with_scattering_by_density_of_states_microvolt_per_K": {"300 K": [-398, -207, -60, -6], "600 K": [-474, -288, -109, -7], "900 K": [-36, -318, -148, -17]}, "seebeck_coefficient_by_axis_microvolt_per_K": {"a": {"300 K": [-448, -255, -95, -38], "600 K": [-542, -348, -167, -68], "900 K": [-446, -408, -225, -95]}, "c": {"300 K": [-445, -252, -92, -12], "600 K": [-527, -339, -155, -32], "900 K": [-93, -374, -200, -58]}}, "conductivity_over_relaxation_time_1e18_per_ohm_m_s": {"300 K": [0.099, 0.99, 9.6, 65], "600 K": [0.095, 0.94, 9.0, 63], "900 K": [0.17, 0.87, 8.3, 60]}, "conductivity_over_relaxation_time_by_axis_1e18_per_ohm_m_s": {"a": {"300 K": [0.094, 0.94, 9.2, 72], "600 K": [0.091, 0.91, 8.8, 70], "900 K": [0.14, 0.86, 8.3, 67]}, "c": {"300 K": [0.11, 1.1, 10, 52], "600 K": [0.1, 1.0, 9.4, 49], "900 K": [0.22, 0.89, 8.2, 46]}}, "undoped_seebeck_coefficient_microvolt_per_K": {"300 K": null, "600 K": -18, "900 K": -44}, "undoped_seebeck_coefficient_with_scattering_by_density_of_states_microvolt_per_K": {"300 K": 683, "600 K": 294, "900 K": 184}, "undoped_seebeck_coefficient_by_axis_microvolt_per_K": {"a": {"300 K": -584, "600 K": -377, "900 K": -294}, "c": {"300 K": 553, "600 K": 253, "900 K": 168}}, "undoped_conductivity_over_relaxation_time_1e18_per_ohm_m_s": {"300 K": 6.9e-06, "600 K": 0.0098, "900 K": 0.14}, "undoped_conductivity_over_relaxation_time_by_axis_1e18_per_ohm_m_s": {"a": {"300 K": 4.1e-06, "600 K": 0.0063, "900 K": 0.098}, "c": {"300 K": 1.2e-05, "600 K": 0.017, "900 K": 0.23}}, "undoped_carriers_of_each_sign_per_cm3": {"300 K": 31000000000000.0, "600 K": 5e+16, "900 K": 8.2e+17}, "fermi_level_above_the_conduction_band_bottom_eV": {"300 K": [-0.07, 0.0, 0.1, 0.38], "600 K": [-0.19, -0.07, 0.08, 0.37], "900 K": [-0.32, -0.16, 0.04, 0.35]}, "conductivity_mass_in_electron_masses": {"300 K": [0.29, 0.29, 0.29, 0.43], "600 K": [0.3, 0.3, 0.31, 0.45], "900 K": [0.33, 0.33, 0.34, 0.47]}, "seebeck_mass_in_electron_masses": {"300 K": [0.7, 0.7, 0.72, 1.0], "600 K": [0.72, 0.73, 0.74, 0.99], "900 K": [0.77, 0.77, 0.8, 1.0]}, "highest_power_factor_over_relaxation_time_1e10_W_per_m_K2_s": {"300 K": 8.8, "600 K": 25, "900 K": 47}, "doping_at_that_power_factor_per_cm3": {"300 K": 6e+19, "600 K": 2e+20, "900 K": 4e+20}, "seebeck_coefficient_at_that_power_factor_microvolt_per_K": {"300 K": -127, "600 K": -129, "900 K": -121}, "gap_of_these_bands_eV": 0.65}, "ground_state": {"method": "r²SCAN+rVV10", "program": "dft", "energy_above_hull_meV_per_atom": 0, "magnetic_order": "none"}, "notes_on_the_results": {"notes": ["The undoped crystal's own electrons and holes change the coefficient by 10 μV/K or more up to 10¹⁸ per cm³ at 900 K, and the second set's often at heavier doping and lower temperature too. Those values hang on the gap, and on giving electrons and holes the same relaxation time. r²SCAN usually makes a gap too narrow. HSE06 gives these bands a gap of 0.90 eV.", "The bands have a gap of 0.65 eV, against a gap of 0.75 eV without spin–orbit coupling.", "Within 0.3 eV of their bottom, the conduction bands have minima at the zone-boundary point k = (0, 0.5, 1) (3 valleys), at the zone-boundary point k = (0, 0, 1.5) (one valley, 0.04 eV higher) and at the zone-boundary point k = (0.5, 0, 0.5) (3 valleys, 0.29 eV higher). Here k is in the reciprocal axes of the conventional cell. Valleys with a barrier of under 15 meV between them count as one. Where two bands cross, the interpolation can make the crossing look like a valley.", "The sums count the calculated bands' states within 1.2 eV of the band edges, with BoltzTraP2's limit on the Fermi function's argument (fd._FD_XMAX) set to 60. For the second set, our script finds the mean squared velocity at each energy in bins of 0.005 meV, on up to eight randomly shifted k-meshes.", "BoltzTraP2 interpolated the bands from 1,505 k-points that symmetry leaves distinct, and misses further points near the edges by about 1 meV. The crystal's lattice planes lie up to 8.9 Å apart, so each k-point near a band edge was put on a line of 16 across the zone, at right angles to those planes. As a check, the sums were repeated with lines of half as many, and with a Fourier series that is smoother from one line to the next, each time with other random shifts. That changes the given tables of Seebeck coefficients and conductivities by 4% or less, with a coefficient's size taken as at least 86 μV/K and at most 500. Any that it changes by over 5%, or doesn't give, is null, as is an axis's coefficient wherever its conductivity is. So is any mass or power factor that rests on one, or itself changes by over 10%, or whose best doping isn't settled.", "The undoped values hang on the gap, and the coefficient above all on the assumption that electrons and holes have the same relaxation time. At 600 and 900 K the two sets disagree even in its sign, so the bands alone don't settle it. At 300 and 600 K they hold only for a perfect crystal, since a real one's defects can outnumber so few carriers."]}, "run_times": {"this_property": ["r²SCAN single point, 2 runs (4 atoms): 6 s (81 k-points) and 9 s (338 k-points) on 4 vCPUs (AMD EPYC).", "r²SCAN single point with band energies, 2 runs (4 atoms, 196 k-points): 8 s (bands at 9 k-points) and 13 s (bands at 88 k-points) on 4 vCPUs (AMD EPYC).", "r²SCAN+SOC single point with band energies, 3 runs (4 atoms, 196 k-points): from 9 s (bands at 42 k-points) to 16 s (bands at 118 k-points) on 16 vCPUs (AMD EPYC), summing to 38 s.", "r²SCAN+SOC single point with band energies (4 atoms, 196 k-points, bands at 27 k-points): 23 s on 4 vCPUs (AMD EPYC).", "r²SCAN+SOC single point with band energies, 5 runs (4 atoms, 196 k-points): from 2.1 min (bands at 249 k-points) to 3.6 min (bands at 250 k-points) on 4 vCPUs (Intel Xeon), summing to 12 min.", "BoltzTraP2, band interpolation and Boltzmann transport, 3 runs (4 atoms, 10 bands): from 51 s to 1.8 min (both of those: 1,505 irreducible k-points) on 4 vCPUs (AMD EPYC), summing to 3.8 min.", "BoltzTraP2, band interpolation and search for valleys (4 atoms, 10 bands, 265 irreducible k-points): 12 s on 4 vCPUs (Intel Xeon).", "Together these used 79 vCPU-minutes."]}}